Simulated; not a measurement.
{"series": "A free film of a compound in the phase monoclinic (P2₁/c) with (-111) faces, 3 layers of cations thick, at its crystal's own lattice, with 4 × (O replaced by 2 F) on each face of the cell", "what_changes": "the compound", "about": "These values are gathered from the members' own records, and the series may have further members that aren't given here. A pair of members is compared in the methods that have both. The methods disagree on it if two put it in opposite orders, each by more than any stated margin, and it's otherwise too close to tell if one is within that margin. Signs are counted likewise. A percentage is null where the mean size is within the margin. Agreement between methods doesn't show that they're right.", "quantities": [{"quantity": "the mean surface energy of its two faces, against free HF and H2O at 0 K, in J/m²", "methods_and_checks": ["Single points, in VASP unless another code is named, on r²SCAN+rVV10 structures that the learned potential PET-MAD searched, at 0 K with static nuclei. One-shot HSE06 is HSE06's energy and levels on r²SCAN+rVV10's orbitals, without self-consistency. It hasn't been checked against measurements. A search with twice the effort, from another seed, found a lower form, by over 0.02 J/m², in 3 of 34 films with an ending or moved ions that keep their phase. The largest gain was 0.09 J/m², or 8% of their mean surface energy. The records give the forms so found, but a film with no such start may have missed as much."], "members": [{"member": "HfO2", "r²SCAN+rVV10": -1.083, "r²SCAN": -1.193, "PBEsol": -0.938, "LDA": -1.188, "one-shot HSE06": -0.94, "HSE06": -0.945}, {"member": "ZrO2", "r²SCAN+rVV10": -1.205, "r²SCAN": -1.304, "PBEsol": -1.049, "LDA": -1.289, "one-shot HSE06": -1.063, "HSE06": -1.072}, {"member": "Hf0.5Zr0.5O2", "r²SCAN+rVV10": -1.148, "r²SCAN": -1.252, "PBEsol": -0.996, "LDA": -1.242, "one-shot HSE06": -1.004, "HSE06": -1.011}], "agreement": {"margin": 0.02, "all methods": {"on_each_member's_sign": {"agree": 3, "disagree": 0}, "on_each_pair's_order": {"agree": 3, "disagree": 0}}, "r²SCAN against r²SCAN+rVV10": {"on_each_member's_sign": {"agree": 3, "disagree": 0}, "on_each_pair's_order": {"agree": 3, "disagree": 0}, "mean_difference": -0.104, "mean_absolute_difference_as_percent_of_the_mean_size": 9.1, "mean_absolute_difference_in_changes_between_members_as_percent_of_their_mean_size": 9.0}, "PBEsol against r²SCAN+rVV10": {"on_each_member's_sign": {"agree": 3, "disagree": 0}, "on_each_pair's_order": {"agree": 3, "disagree": 0}, "mean_difference": 0.151, "mean_absolute_difference_as_percent_of_the_mean_size": 13.2, "mean_absolute_difference_in_changes_between_members_as_percent_of_their_mean_size": 9.0}, "LDA against r²SCAN+rVV10": {"on_each_member's_sign": {"agree": 3, "disagree": 0}, "on_each_pair's_order": {"agree": 3, "disagree": 0}, "mean_difference": -0.0943, "mean_absolute_difference_as_percent_of_the_mean_size": 8.2, "mean_absolute_difference_in_changes_between_members_as_percent_of_their_mean_size": 17.2}, "one-shot HSE06 against r²SCAN+rVV10": {"on_each_member's_sign": {"agree": 3, "disagree": 0}, "on_each_pair's_order": {"agree": 3, "disagree": 0}, "mean_difference": 0.143, "mean_absolute_difference_as_percent_of_the_mean_size": 12.5, "mean_absolute_difference_in_changes_between_members_as_percent_of_their_mean_size": 1.6}, "HSE06 against r²SCAN+rVV10": {"on_each_member's_sign": {"agree": 3, "disagree": 0}, "on_each_pair's_order": {"agree": 3, "disagree": 0}, "mean_difference": 0.136, "mean_absolute_difference_as_percent_of_the_mean_size": 11.9, "mean_absolute_difference_in_changes_between_members_as_percent_of_their_mean_size": 4.1}}}, {"quantity": "the film's energy over the compound's usual crystal, against free HF and H2O at 0 K, in meV per cation", "methods_and_checks": ["Single points, in VASP unless another code is named, on r²SCAN+rVV10 structures that the learned potential PET-MAD searched, at 0 K with static nuclei. One-shot HSE06 is HSE06's energy and levels on r²SCAN+rVV10's orbitals, without self-consistency. It hasn't been checked against measurements. A search with twice the effort, from another seed, found a lower form, by over 0.02 J/m², in 3 of 34 films with an ending or moved ions that keep their phase. The largest gain was 0.09 J/m², or 8% of their mean surface energy. The records give the forms so found, but a film with no such start may have missed as much."], "members": [{"member": "HfO2", "r²SCAN+rVV10": -490.8, "r²SCAN": -540.7, "PBEsol": -424.9, "LDA": -538.1, "one-shot HSE06": -426.1, "HSE06": -428.2}, {"member": "ZrO2", "r²SCAN+rVV10": -556.3, "r²SCAN": -602.0, "PBEsol": -484.4, "LDA": -595.2, "one-shot HSE06": -490.9, "HSE06": -494.9}, {"member": "Hf0.5Zr0.5O2", "r²SCAN+rVV10": -524.8, "r²SCAN": -572.6, "PBEsol": -455.5, "LDA": -567.9, "one-shot HSE06": -459.3, "HSE06": -462.4}], "agreement": {"margin": 3.0, "all methods": {"on_each_member's_sign": {"agree": 3, "disagree": 0}, "on_each_pair's_order": {"agree": 3, "disagree": 0}}, "r²SCAN against r²SCAN+rVV10": {"on_each_member's_sign": {"agree": 3, "disagree": 0}, "on_each_pair's_order": {"agree": 3, "disagree": 0}, "mean_difference": -47.8, "mean_absolute_difference_as_percent_of_the_mean_size": 9.1, "mean_absolute_difference_in_changes_between_members_as_percent_of_their_mean_size": 6.4}, "PBEsol against r²SCAN+rVV10": {"on_each_member's_sign": {"agree": 3, "disagree": 0}, "on_each_pair's_order": {"agree": 3, "disagree": 0}, "mean_difference": 69.0, "mean_absolute_difference_as_percent_of_the_mean_size": 13.2, "mean_absolute_difference_in_changes_between_members_as_percent_of_their_mean_size": 9.2}, "LDA against r²SCAN+rVV10": {"on_each_member's_sign": {"agree": 3, "disagree": 0}, "on_each_pair's_order": {"agree": 3, "disagree": 0}, "mean_difference": -43.1, "mean_absolute_difference_as_percent_of_the_mean_size": 8.2, "mean_absolute_difference_in_changes_between_members_as_percent_of_their_mean_size": 12.8}, "one-shot HSE06 against r²SCAN+rVV10": {"on_each_member's_sign": {"agree": 3, "disagree": 0}, "on_each_pair's_order": {"agree": 3, "disagree": 0}, "mean_difference": 65.2, "mean_absolute_difference_as_percent_of_the_mean_size": 12.4, "mean_absolute_difference_in_changes_between_members_as_percent_of_their_mean_size": 1.2}, "HSE06 against r²SCAN+rVV10": {"on_each_member's_sign": {"agree": 3, "disagree": 0}, "on_each_pair's_order": {"agree": 3, "disagree": 0}, "mean_difference": 62.1, "mean_absolute_difference_as_percent_of_the_mean_size": 11.9, "mean_absolute_difference_in_changes_between_members_as_percent_of_their_mean_size": 1.8}}}, {"quantity": "the film's gap, in eV", "methods_and_checks": ["Single points, in VASP unless another code is named, on r²SCAN+rVV10 structures that the learned potential PET-MAD searched, at 0 K with static nuclei. One-shot HSE06 is HSE06's energy and levels on r²SCAN+rVV10's orbitals, without self-consistency. The crystals' ionisation energies in HSE06, one-shot or self-consistent, against 9 from photoemission on oxides and GaN: 7% off on average (our mark is 10%), and 3 are too large in size; the changes between them are 71% off (mark 50%), and 24 of 27 go the right way. This missed our marks. A search with twice the effort, from another seed, found a lower form, by over 0.02 J/m², in 3 of 34 films with an ending or moved ions that keep their phase. The largest gain was 0.09 J/m², or 8% of their mean surface energy. The records give the forms so found, but a film with no such start may have missed as much. One-shot gaps are wider than self-consistent ones by 10% in TiO2, 32% in CeO2, and within 5% of them in our other compounds that had both."], "members": [{"member": "HfO2", "r²SCAN+rVV10": 5.32, "one-shot HSE06": 6.61, "HSE06": 6.51}, {"member": "ZrO2", "r²SCAN+rVV10": 4.84, "one-shot HSE06": 6.08, "HSE06": 5.99}, {"member": "Hf0.5Zr0.5O2", "r²SCAN+rVV10": 4.98, "one-shot HSE06": 6.23, "HSE06": 6.14}], "agreement": {"margin": 0.05, "all methods": {"on_each_member's_sign": {"agree": 3, "disagree": 0}, "on_each_pair's_order": {"agree": 3, "disagree": 0}}, "one-shot HSE06 against r²SCAN+rVV10": {"on_each_member's_sign": {"agree": 3, "disagree": 0}, "on_each_pair's_order": {"agree": 3, "disagree": 0}, "mean_difference": 1.26, "mean_absolute_difference_as_percent_of_the_mean_size": 25.0, "mean_absolute_difference_in_changes_between_members_as_percent_of_their_mean_size": 10.4}, "HSE06 against r²SCAN+rVV10": {"on_each_member's_sign": {"agree": 3, "disagree": 0}, "on_each_pair's_order": {"agree": 3, "disagree": 0}, "mean_difference": 1.17, "mean_absolute_difference_as_percent_of_the_mean_size": 23.1, "mean_absolute_difference_in_changes_between_members_as_percent_of_their_mean_size": 8.3}}}, {"quantity": "the crystal's ionisation energy through the film's faces, as their mean, in eV", "methods_and_checks": ["Single points, in VASP unless another code is named, on r²SCAN+rVV10 structures that the learned potential PET-MAD searched, at 0 K with static nuclei. One-shot HSE06 is HSE06's energy and levels on r²SCAN+rVV10's orbitals, without self-consistency. The crystals' ionisation energies in HSE06, one-shot or self-consistent, against 9 from photoemission on oxides and GaN: 7% off on average (our mark is 10%), and 3 are too large in size; the changes between them are 71% off (mark 50%), and 24 of 27 go the right way. This missed our marks. A search with twice the effort, from another seed, found a lower form, by over 0.02 J/m², in 3 of 34 films with an ending or moved ions that keep their phase. The largest gain was 0.09 J/m², or 8% of their mean surface energy. The records give the forms so found, but a film with no such start may have missed as much. One-shot gaps are wider than self-consistent ones by 10% in TiO2, 32% in CeO2, and within 5% of them in our other compounds that had both."], "members": [{"member": "HfO2", "r²SCAN+rVV10": 9.64, "one-shot HSE06": 10.38, "HSE06": 10.51}, {"member": "ZrO2", "r²SCAN+rVV10": 9.51, "one-shot HSE06": 10.23, "HSE06": 10.37}, {"member": "Hf0.5Zr0.5O2", "r²SCAN+rVV10": 9.57, "one-shot HSE06": 10.3, "HSE06": 10.43}], "agreement": {"margin": 0.05, "all methods": {"on_each_member's_sign": {"agree": 3, "disagree": 0}, "on_each_pair's_order": {"agree": 3, "disagree": 0}}, "one-shot HSE06 against r²SCAN+rVV10": {"on_each_member's_sign": {"agree": 3, "disagree": 0}, "on_each_pair's_order": {"agree": 3, "disagree": 0}, "mean_difference": 0.73, "mean_absolute_difference_as_percent_of_the_mean_size": 7.6, "mean_absolute_difference_in_changes_between_members_as_percent_of_their_mean_size": 15.4}, "HSE06 against r²SCAN+rVV10": {"on_each_member's_sign": {"agree": 3, "disagree": 0}, "on_each_pair's_order": {"agree": 3, "disagree": 0}, "mean_difference": 0.863, "mean_absolute_difference_as_percent_of_the_mean_size": 9.0, "mean_absolute_difference_in_changes_between_members_as_percent_of_their_mean_size": 7.7}}}, {"quantity": "the energy of the change from the bare film, against free HF and H2O at 0 K, in eV for each (O replaced by 2 F)", "methods_and_checks": ["Single points, in VASP unless another code is named, on r²SCAN+rVV10 structures that the learned potential PET-MAD searched, at 0 K with static nuclei. One-shot HSE06 is HSE06's energy and levels on r²SCAN+rVV10's orbitals, without self-consistency. It hasn't been checked against measurements. A search with twice the effort, from another seed, found a lower form, by over 0.02 J/m², in 3 of 34 films with an ending or moved ions that keep their phase. The largest gain was 0.09 J/m², or 8% of their mean surface energy. The records give the forms so found, but a film with no such start may have missed as much."], "members": [{"member": "HfO2", "r²SCAN+rVV10": -1.757, "r²SCAN": -1.671, "PBEsol": -1.44, "LDA": -1.758, "one-shot HSE06": -1.409, "HSE06": -1.409}, {"member": "ZrO2", "r²SCAN+rVV10": -1.776, "r²SCAN": -1.694, "PBEsol": -1.477, "LDA": -1.79, "one-shot HSE06": -1.461, "HSE06": -1.466}, {"member": "Hf0.5Zr0.5O2", "r²SCAN+rVV10": -1.766, "r²SCAN": -1.681, "PBEsol": -1.458, "LDA": -1.774, "one-shot HSE06": -1.434, "HSE06": -1.437}], "agreement": {"margin": 0.03, "all methods": {"on_each_member's_sign": {"agree": 3, "disagree": 0}, "on_each_pair's_order": {"agree": 0, "disagree": 0, "too_close_to_tell": 3}}, "r²SCAN against r²SCAN+rVV10": {"on_each_member's_sign": {"agree": 3, "disagree": 0}, "on_each_pair's_order": {"agree": 0, "disagree": 0, "too_close_to_tell": 3}, "mean_difference": 0.0843, "mean_absolute_difference_as_percent_of_the_mean_size": 4.8, "mean_absolute_difference_in_changes_between_members_as_percent_of_their_mean_size": null}, "PBEsol against r²SCAN+rVV10": {"on_each_member's_sign": {"agree": 3, "disagree": 0}, "on_each_pair's_order": {"agree": 0, "disagree": 0, "too_close_to_tell": 3}, "mean_difference": 0.308, "mean_absolute_difference_as_percent_of_the_mean_size": 17.4, "mean_absolute_difference_in_changes_between_members_as_percent_of_their_mean_size": null}, "LDA against r²SCAN+rVV10": {"on_each_member's_sign": {"agree": 3, "disagree": 0}, "on_each_pair's_order": {"agree": 0, "disagree": 0, "too_close_to_tell": 3}, "mean_difference": -0.00767, "mean_absolute_difference_as_percent_of_the_mean_size": 0.4, "mean_absolute_difference_in_changes_between_members_as_percent_of_their_mean_size": null}, "one-shot HSE06 against r²SCAN+rVV10": {"on_each_member's_sign": {"agree": 3, "disagree": 0}, "on_each_pair's_order": {"agree": 0, "disagree": 0, "too_close_to_tell": 3}, "mean_difference": 0.332, "mean_absolute_difference_as_percent_of_the_mean_size": 18.8, "mean_absolute_difference_in_changes_between_members_as_percent_of_their_mean_size": null}, "HSE06 against r²SCAN+rVV10": {"on_each_member's_sign": {"agree": 3, "disagree": 0}, "on_each_pair's_order": {"agree": 0, "disagree": 0, "too_close_to_tell": 3}, "mean_difference": 0.329, "mean_absolute_difference_as_percent_of_the_mean_size": 18.6, "mean_absolute_difference_in_changes_between_members_as_percent_of_their_mean_size": null}}}, {"quantity": "the mean surface stress, in N/m", "methods_and_checks": ["Single points, in VASP unless another code is named, on r²SCAN+rVV10 structures that the learned potential PET-MAD searched, at 0 K with static nuclei. One-shot HSE06 is HSE06's energy and levels on r²SCAN+rVV10's orbitals, without self-consistency. It hasn't been checked against measurements. A search with twice the effort, from another seed, found a lower form, by over 0.02 J/m², in 3 of 34 films with an ending or moved ions that keep their phase. The largest gain was 0.09 J/m², or 8% of their mean surface energy. The records give the forms so found, but a film with no such start may have missed as much."], "members": [{"member": "HfO2", "r²SCAN+rVV10": -0.72}, {"member": "ZrO2", "r²SCAN+rVV10": -0.77}, {"member": "Hf0.5Zr0.5O2", "r²SCAN+rVV10": -0.78}]}]}